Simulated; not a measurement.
{"formula": "Zr3Co8Cu", "space_group": "R3m", "property": "relaxed structure and formation energy", "method": {"name": "r²SCAN", "program": "dft", "known_error": "On magnetic metals in our tests, it missed measured formation enthalpies by 0.08 eV per atom and volumes by 2% on average. Its competing phases and elements may have used any of our builds. Put on one zero, their energies agreed within 0.13 meV per atom in nine of ten, but about one magnetic run in fifty ended in another state."}, "notes": ["A learned potential took the relaxation's first steps, and DFT finished it. No distortion of lower symmetry was looked for, except any that an order of spins or orbitals brings, so the crystal may be unstable against one.", "The hull is built from a list of measured and predicted phases of these elements, in the same method. Most of those were relaxed by a learned potential and then loosely by DFT, which in a few left the potential's cell as it was.", "In our tests the cohesive energies of 22 transition metals missed by 0.4 eV per atom on average, and a compound carries its elements' errors in proportion.", "The states at the Fermi level are averaged over about 0.1 eV.", "A label such as Zr1 counts that element's sites, in the structure's order.", "The formation energy is relative to ω-Zr (lower in r²SCAN than its usual form), ferromagnetic fcc Co (lower in r²SCAN than its usual form) and fcc Cu.", "Our list of phases has no other structure of this formula, so none was compared.", "r²SCAN puts the magnetic metals Cr, Fe and Co too low in energy beside many of their compounds, so one that has been made can seem unstable, most of all where that element is among its competing phases. In our tests, the formation energies of CoSb, Co₂P, Zr₂Co, HfCo₂, FeGe, FeSi and Cr₃Si lay about 0.1 to 0.2 eV per atom above measured ones, but those of Pt's alloys with Cr or Fe (CrPt₃, FePt, FePt₃ and Fe₃Pt) lay about as far below.", "r²SCAN can give a metal moments that are too large, or that the real one lacks, and can choose the wrong order."], "values": {"formation_energy_eV_per_atom": -0.169, "energy_above_hull_meV_per_atom": 47, "cohesive_energy_eV_per_atom": 5.07, "band_gap_eV": 0.0, "states_at_fermi_level_per_eV_per_atom": 0.97, "unenhanced_sommerfeld_coefficient_mJ_per_K2_per_mol_of_atoms": 2.29, "density_g_per_cm3": 8.37, "volume_Å3_per_atom": 13.37, "magnetic_order": "ferromagnetic", "kind_of_order_is_decided_in_this_method": true, "net_moment_μB_per_formula_unit": 9.59, "dimensions_of_bonding": 3, "is_polar": true, "nearest_neighbours_Å": {"Co–Co": 2.4, "Zr–Co": 2.7, "Co–Cu": 2.71}, "neighbours": {"Zr1": "12 Co (3 at 2.70, 3 at 2.82 and 6 at 2.89 Å), 3 Cu at 2.89 Å and 1 Zr at 3.06 Å", "Zr2": "12 Co (9 at 2.84 and 3 at 2.88 Å) and 4 Zr at 3.06 Å", "Zr3": "12 Co (6 at 2.73, 3 at 2.89 and 3 at 3.07 Å), 1 Cu at 2.83 Å and 3 Zr at 3.06 Å", "Co1": "6 Co (3 at 2.40 and 3 at 2.41 Å), 3 Cu at 2.82 Å and 3 Zr at 2.82 Å [icosahedron]", "Co2": "6 Co at 2.43 Å and 6 Zr (3 at 2.84 and 3 at 2.89 Å) [icosahedron]", "Co3": "6 Co (1 at 2.41, 4 at 2.42 and 1 at 2.43 Å), 1 Cu at 2.71 Å and 5 Zr (2 at 2.84, 2 at 2.89 and 1 at 3.07 Å) [icosahedron]", "Co4": "6 Co (3 at 2.40, 1 at 2.43 and 2 at 2.45 Å), 4 Zr (1 at 2.70, 2 at 2.73 and 1 at 2.88 Å) and 2 Cu at 2.89 Å [icosahedron]", "Cu": "12 Co (3 at 2.71, 3 at 2.82 and 6 at 2.89 Å) and 4 Zr (1 at 2.83 and 3 at 2.89 Å)"}, "lowest_mixture_of_other_formulas": [{"formula": "Zr6Co23", "space_group": "Fm-3m", "share_of_atoms": 0.675, "formation_energy_eV_per_atom": -0.195, "structure_is_from": "the Materials Project"}, {"formula": "Zr2Co3Cu4", "space_group": "Fmmm", "share_of_atoms": 0.188, "formation_energy_eV_per_atom": -0.216, "structure_is_by_analogy": true}, {"formula": "ZrCo", "space_group": "Pm-3m", "share_of_atoms": 0.137, "formation_energy_eV_per_atom": -0.318, "structure_is_from": "the Materials Project"}], "energy_above_that_mixture_meV_per_atom": 47}, "structure": {"cell": {"a": 4.844, "c": 23.674}, "sites": [["Zr", "3a", 0, 0, 0], ["Zr", "3a", 0, 0, 0.1294], ["Zr", "3a", 0, 0, 0.5156], ["Co", "3a", 0, 0, 0.3173], ["Co", "3a", 0, 0, 0.8176], ["Co", "9b", 0.1667, 0.8333, 0.4001], ["Co", "9b", 0.1648, 0.8352, 0.9021], ["Cu", "3a", 0, 0, 0.6353]], "relaxed_in": "r²SCAN", "before_relaxation": {"source": "a calculated one from the Alexandria database", "space_group": "R3m", "cell": {"a": 4.837, "c": 23.75}, "sites": [["Zr", "3a", 0, 0, 0], ["Zr", "3a", 0, 0, 0.1298], ["Zr", "3a", 0, 0, 0.5159], ["Co", "3a", 0, 0, 0.3184], ["Co", "3a", 0, 0, 0.8189], ["Co", "9b", 0.1677, 0.8323, 0.4013], ["Co", "9b", 0.1678, 0.8322, 0.9026], ["Cu", "3a", 0, 0, 0.6354]]}}, "notes_on_the_results": {"notes": ["The relaxed crystal is itself among the listed phases, one from Alexandria."]}, "run_times": {"relaxation_and_ground_state": ["The learned potential PET-OMat, first guess at the structure, which DFT may not use (12 atoms): 9 s on 4 vCPUs (Intel Xeon).", "r²SCAN single point, 3 runs (12 atoms, spin-polarised): from 79 s (64 k-points) to 2.5 min (256 k-points, light settings) on 4 vCPUs, summing to 5.7 min.", "r²SCAN single point (12 atoms, 256 k-points, spin-polarised, light settings): 40 s on one H100 GPU.", "r²SCAN single point, 7 runs (spin-polarised, light settings): from 92 s (12 atoms, 256 k-points) to 6.5 min (24 atoms, 128 k-points) on 16 vCPUs (AMD EPYC), summing to 27 min.", "r²SCAN relaxation, 4 runs (spin-polarised): from 37 s (12 atoms, 256 k-points, 6 steps) to 4.2 min (24 atoms, 120 k-points, 10 steps) on 16 vCPUs (AMD EPYC), summing to 6.9 min.", "r²SCAN relaxation, 2 runs (12 atoms, 256 k-points, spin-polarised): 1.7 min (7 steps) and 3.3 min (8 steps) on 4 vCPUs (Intel Xeon).", "r²SCAN single point, 12 runs: from 20 s (12 atoms, 256 k-points, light settings) to 2.5 min (12 atoms, 578 k-points, spin-polarised) on 4 vCPUs, summing to 15 min.", "r²SCAN single point, 5 runs (spin-polarised): from 26 s (12 atoms, 500 k-points) to 3.5 min (24 atoms, 294 k-points) on 16 vCPUs (AMD EPYC), summing to 6.6 min.", "r²SCAN single point, with its SCF unconverged, 6 runs (spin-polarised, light settings): from 3.4 min (12 atoms, 256 k-points) to 24 min (24 atoms, 128 k-points) on 4 vCPUs, summing to 64 min.", "r²SCAN single point with band energies (12 atoms, 784 k-points, bands at 154 k-points, spin-polarised): 1.7 min on 4 vCPUs (AMD EPYC 9R45).", "Together these used 17 vCPU-hours and 40 s of an H100."]}}